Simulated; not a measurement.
{"formula": "Y2PdSi3", "space_group": "P6/mmm", "property": "electric field gradients and quadrupole couplings", "method": {"name": "r²SCAN", "program": "our DFT code", "known_error": "In our tests on 74 crystals, 83 quadrupole couplings of various elements lay typically 10% from the measured ones, and within 25% four times in five, though small ones can be far off."}, "notes": ["The gradients are for atoms at rest. Vzz is the tensor's principal value of largest size. A coupling is the size of eQVzz/h, for the isotope's tabulated quadrupole moment Q (Stone, IAEA, INDC(NDS)-0833, 2021). A site's number counts its element's sites in the structure's order.", "The gradient at Pd is what is left of large parts that cancel. In our repeats of gradients over 0.3 × 10²¹ V/m² that passed our other checks, our DFT code's and VASP's sizes differed by over a quarter at 3 of 36 sites of Pd and 12 of 55 of Pt."], "caution": "Some of these results are doubtful; see the notes after them.", "structure": {"cell": {"a": 8.121, "c": 4.088}, "sites": [["Y", "1a", 0, 0, 0], ["Y", "3f", 0.5, 0, 0], ["Pd", "2d", "1/3", "2/3", 0.5], ["Si", "6m", 0.1661, 0.3322, 0.5]], "relaxed_in": "r²SCAN", "starting_structure": "a calculated one from the Alexandria database"}, "values": {"sites": {"Y1": {"Vzz_1e21_V_per_m2": 0.97, "asymmetry": 0.0}, "Y2": {"Vzz_1e21_V_per_m2": 4.43, "asymmetry": 0.52}, "Pd": {"Vzz_1e21_V_per_m2": 5.42, "asymmetry": 0.0, "Vzz_axis": "along c", "isotope": "105Pd", "quadrupole_coupling_size_MHz": 86.4, "highest_NQR_line_MHz": 25.9}, "Si": {"Vzz_1e21_V_per_m2": 1.51, "asymmetry": 0.79}}}, "ground_state": {"method": "r²SCAN", "program": "our DFT code", "energy_above_hull_meV_per_atom": 0, "magnetic_order": "none"}, "notes_on_the_results": {"notes": ["By Löwdin's projections, Pd's d orbitals hold 9.28 electrons, and dxy + dx²−y² − (dxz + dyz)/2 − dz² is −0.12, with z along the axis of Vzz. These counts move charge from anions to cations, so they compare only between sites with like neighbours, and to about 0.03 electron. A positive imbalance makes Vzz more positive, but uneven p orbitals, which aren't counted, often outweigh it.", "At Y1, Y2 and Si, a coarser mesh of k-points may change the gradient by up to a quarter, or by 0.04 × 10²¹ V/m² where it is small.", "The remaining notes are on the crystal's structure and ground state.", "An estimate puts this formula's other structure higher. It rests on a stored DFT result in ABINIT's r²SCAN, shifted by a fit to the scale of our DFT code's r²SCAN. Only the shift depends on a structure that a learned potential relaxed."]}, "run_times": {"this_property": ["Our DFT code, r²SCAN single point with electric field gradients (12 atoms, 1,024 k-points): 10 s on 16 vCPUs (AMD EPYC).", "Our DFT code, r²SCAN single point with electric field gradients (12 atoms, 432 k-points): 16 s on 4 vCPUs (AMD EPYC).", "Our DFT code, r²SCAN single point (12 atoms, 432 k-points): 23 s on 4 vCPUs (AMD EPYC).", "Together these used 5.3 vCPU-minutes."]}}